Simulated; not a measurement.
{"formula": "Zn3In2S6", "space_group": "P3m1", "property": "surface energy and band edges", "of": {"face": "(1 0 -1 2)", "terminations": ["S, with Zn at 0.20 Å beneath it as cut", "S, with In at 0.16 Å beneath it as cut"]}, "method": {"name": "r²SCAN+rVV10 on a slab", "program": "dft"}, "notes": ["The cut parts a slightly buckled plane of atoms, and a face that ends in the whole plane can have very different values.", "The cut breaks 6.7 Zn–S (2.24 to 2.43 Å) and 4.0 In–S (2.45 to 2.67 Å) bonds per nm², for the two new faces together.", "The slab's two sides differ, so its energy and stress are their means, and any pair of numbers is in the order of the terminations.", "The slab is bare and stoichiometric. A learned potential (PET-OMat) chose its cut."], "caution": "Some of these results are doubtful; see the notes after them.", "structure": {"cell": {"a": 3.859, "c": 18.157}, "sites": [["Zn", "1a", 0, 0, 0], ["Zn", "1a", 0, 0, 0.4221], ["Zn", "1b", "1/3", "2/3", 0.5892], ["In", "1b", "1/3", "2/3", 0.1845], ["In", "1c", "2/3", "1/3", 0.7957], ["S", "1a", 0, 0, 0.2401], ["S", "1a", 0, 0, 0.556], ["S", "1a", 0, 0, 0.8764], ["S", "1b", "1/3", "2/3", 0.0461], ["S", "1b", "1/3", "2/3", 0.3847], ["S", "1b", "1/3", "2/3", 0.7232]], "relaxed_in": "r²SCAN+rVV10", "starting_structure": "a calculated one from the Materials Project", "slab": {"atoms": 66, "thickness_A": 18.8, "surface_cell": {"a": 3.86, "b": 19.35, "gamma": 90.0}}}, "values": {"mean_surface_energy_J_per_m2": null, "ionisation_energy_eV": null, "electron_affinity_eV": null}, "ground_state": {"method": "r²SCAN+rVV10", "program": "dft", "energy_above_hull_meV_per_atom": 78, "magnetic_order": "none"}, "notes_on_the_results": {"notes": ["As cut, the slab has an electric field inside, from a polar cut or from charge that passes between its sides, and it wasn't relaxed. Another termination of this face needn't have one. Such a field tilts a slab's levels, and makes its energy depend on its thickness. So its figures are unreliable, and none is given as a value.", "The remaining notes are on the crystal's structure and ground state.", "In r²SCAN+rVV10, a gap as narrow as this crystal's is often half the real one, or less."], "on_the_method": {"known_error": "None applies, since it gives no value."}}, "run_times": {"this_property": ["The learned potential PET-OMat, first guess at the structure, which DFT may not use (11 atoms): 9 s on 4 vCPUs (AMD EPYC).", "The learned potential PET-OMat, screening and relaxations of candidate slabs, 6 runs (at most 128 atoms): from 60 s (1 face) to 4.2 min (14 faces) on 16 vCPUs, summing to 13 min.", "r²SCAN+rVV10 single point, 36 runs: from 9 s (22 atoms, 64 k-points, cell with vacuum) to 14 min (132 atoms, 21 k-points, cell with vacuum) on 16 vCPUs (AMD EPYC), summing to 91 min.", "r²SCAN+rVV10 single point, 4 runs (11 atoms): from 9 s (128 k-points) to 41 s (176 k-points) on 4 vCPUs (AMD EPYC), summing to 1.9 min.", "r²SCAN+rVV10 relaxation in a fixed cell, 7 runs (cell with vacuum): from 59 s (66 atoms, 8 k-points, 5 steps) to 5.0 min (99 atoms, 8 k-points, 18 steps) on 16 vCPUs (AMD EPYC), summing to 20 min.", "r²SCAN+rVV10 single point with band energies, 3 runs (99 atoms, bands at 11 k-points, cell with vacuum): from 2.5 min (10 k-points) to 6.0 min (27 k-points) on 16 vCPUs (AMD EPYC), summing to 12 min.", "r²SCAN+rVV10 single point with band energies, 2 runs (11 atoms, bands at 1 k-point): 10 s (98 k-points) and 10 s (144 k-points) on 4 vCPUs (AMD EPYC).", "HSE06 single point with band energies (11 atoms, 98 k-points, bands at 1 k-point): 70 s on 16 vCPUs (Intel Xeon).", "HSE06 single point (66 atoms, 6 k-points, cell with vacuum): 9.0 min on 16 vCPUs (AMD EPYC).", "Together these used 39 vCPU-hours.", "These runs were for 10 cuts of its faces together."]}}